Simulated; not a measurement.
{"formula": "Co3NiSi8", "space_group": "Pm-3m", "property": "electron–phonon coupling and superconductivity", "method": {"name": "Harmonic phonons and their coupling to the electrons by linear response in r²SCAN, without spin–orbit coupling, and then the isotropic Eliashberg equations, with an assumed μ* of 0.13, the conventional value (arXiv:cond-mat/9604124), which we take at the phonons' root mean square energy", "program": "dft", "known_error": "In our tests on 39 superconductors it gave 0.3 to 5.5 times the measured transition temperature, and typically 1.3 times, on 20 its λ was typically 1.5 times the value inferred from experiment, and a few metals that hardly superconduct, or don't, got transitions of up to 12 K."}, "notes": ["The mesh of phonons stands for a supercell 16 Å wide. The electrons' smearing of 0.4 eV, with which the phonons were calculated, can hide a weak charge-density wave.", "A transition temperature of zero means that none was found down to 0.1 K."], "values": {"electron_phonon_coupling_lambda": 0.3, "lambda_by_the_element_that_moves": {"Co": 0.08, "Ni": 0.03, "Si": 0.19}, "three_lowest_branches_share_of_lambda_percent": 21, "most_strongly_coupled_share_of_the_zone_that_gives_half_of_lambda_percent": 46, "superconducting_temperature_K": 0.0, "superconducting_temperature_at_other_mu_star_K": {"0.10": 0.13, "0.16": 0}, "superconducting_temperature_anisotropic_K": 0.0, "sommerfeld_coefficient_with_phonon_enhancement_mJ_per_K2_per_mol_of_formula_units": 8.7, "states_of_both_spins_at_fermi_level_per_eV_per_atom": 0.24, "plasma_energy_eV": 5.9, "root_mean_square_fermi_speed_1e6_m_per_s": 0.84, "coupling_weighted_logarithmic_mean_phonon_energy_meV": 29, "coupling_weighted_root_mean_square_phonon_energy_meV": 35, "lambda_times_mean_square_phonon_energy_meV2": 370, "phonon_energy_below_which_half_of_lambda_lies_meV": 36, "highest_phonon_energy_meV": 52}, "structure": {"cell": {"a": 5.324}, "sites": [["Co", "3c", 0, 0.5, 0.5], ["Ni", "1a", 0, 0, 0], ["Si", "8g", 0.2521, 0.2521, 0.2521]], "relaxed_in": "r²SCAN", "starting_structure": "an ordered model of a disordered alloy, made by putting other elements into a structure from the Materials Project or the Crystallography Open Database and relaxing it with the learned potential PET-OMat"}, "ground_state": {"method": "r²SCAN", "program": "dft", "energy_above_hull_meV_per_atom": 0, "magnetic_order": "none"}, "notes_on_the_results": {"notes": ["With an eighth of the points on the mesh for the Fermi surface, λ comes out 7% higher. That is usually mostly the coarser mesh's own error, and no error bar. The full mesh's density of states is within 3% of the converged one. There were 2 runs, in which the phonons' mesh, the k-points and the Fermi surface's mesh stood for supercells of the following widths. At 16, 32 and 85 Å, the Fermi surface wasn't well resolved, and λ was 0.30. The run at 16, 32 and 117 Å gave this result. The phonons' own mesh wasn't refined. The phonons were calculated directly at none of the wavevectors that would double the primitive cell, so an instability there could be missed."]}, "run_times": {"this_property": ["r²SCAN single point, 2 runs (12 atoms): 5 s (54 k-points) and 9 s (686 k-points) on 4 vCPUs (AMD EPYC).", "r²SCAN relaxation (12 atoms, 256 k-points, 4 steps): 9 s on 4 vCPUs (AMD EPYC).", "r²SCAN DFPT electron–phonon coupling with its ground state, Boltzmann resistivity and Eliashberg equations, 2 runs (12 atoms, 6×6×6 k-mesh, 3×3×3 q-mesh): 2.0 h (16×16×16 fine k- and q-mesh) and 2.0 h (22×22×22 fine k- and q-mesh) on 60 vCPUs (Intel Xeon).", "Together these used 239 vCPU-hours.", "Of these, the runs added for the Boltzmann equation for a metal (methods run: r²SCAN, r²SCAN DFPT) used 117 vCPU-hours.", "Of these, the runs added for Eliashberg theory (methods run: r²SCAN DFPT) used 122 vCPU-hours.", "A calculation may also rest on runs that weren't added for it."]}}